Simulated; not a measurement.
{"formula": "PdAu3Sn4", "space_group": "P2/c", "property": "Bader charges", "method": {"name": "r²SCAN, with Bader's analysis of the density", "program": "our DFT code", "known_error": "In our tests on over 100 crystals, our DFT code's and VASP's mean charges of an element differed by 0.01 e in the median, and by about 0.3 e at most, in perchlorates, where our DFT code's match a calculation with all the electrons."}, "notes": ["Sites are numbered by element in the order of the structure's list, and are given only where an element's atoms differ by 0.05 e or more.", "A Bader charge is not an oxidation state: in a salt it's usually smaller, and in an alloy it also counts how the atoms share the space.", "Our own script averages the atoms' charges, and gives any maximum of the density on a bond between two like atoms of a non-metal or metalloid to those atoms.", "Electrons between the atoms, as in an electride, count as an atom's unless the density has a maximum there.", "The values leave out spin–orbit coupling."], "values": {"mean_charges_e": {"Pd": -0.61, "Au": -0.73, "Sn": 0.7}, "charges_of_unlike_sites_e": {"Sn1": 0.66, "Sn2": 0.74}, "mean_basin_volumes_Å3": {"Pd": 20.4, "Au": 24.1, "Sn": 20.3}}, "structure": {"cell": {"a": 6.95, "b": 7.165, "c": 7.281, "beta": 106.54}, "sites": [["Pd", "2e", 0, 0.1809, 0.25], ["Au", "2e", 0, 0.5767, 0.25], ["Au", "2f", 0.5, 0.3287, 0.25], ["Au", "2f", 0.5, 0.9291, 0.25], ["Sn", "4g", 0.1925, 0.1163, 0.9641], ["Sn", "4g", 0.2899, 0.3687, 0.5357]], "relaxed_in": "r²SCAN", "starting_structure": "a calculated one from the Alexandria database"}, "ground_state": {"method": "r²SCAN", "program": "our DFT code", "energy_above_hull_meV_per_atom": 76, "magnetic_order": "none"}, "run_times": {"this_property": ["Our DFT code, r²SCAN single point with Bader charges (16 atoms, 280 k-points): 61 s on 16 vCPUs (Intel Xeon)."]}}